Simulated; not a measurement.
{"formula": "TiTe5", "space_group": "Cmcm", "property": "surface energy and work function", "of": {"face": "(0 4 1)", "termination": "Te, with Te at 0.70 Å, half a plane of Ti at 1.89 Å, Te at 2.71 Å, 2 Te at 3.34 Å, Te at 3.49 Å and 2 Te at 3.96 Å beneath it as cut"}, "method": {"name": "r²SCAN+rVV10 on a slab", "program": "dft", "known_error": "In our r²SCAN tests, work functions were 0.2 eV too low on average and up to 0.7 (37 faces of 16 crystals), and five elements' mean surface energies within 21% of measurement; compounds' are untested."}, "notes": ["The surface stress is rough: in our test on one face of a metal, it went from 0.8 to 1.9 N/m with the mesh and the thickness.", "Layers, chains or molecules can stay where the learned potential left them, with forces under the limit, so the outer atoms' moves are unsure.", "The cut isn't flat, but goes round some atoms.", "The cut breaks 1.8 Te–Te (2.93 Å) bonds per nm², for the two new faces together.", "The slab is bare and stoichiometric. A learned potential (PET-OMat) chose its cut and starting positions, from which r²SCAN+rVV10 relaxed it. A reconstruction may have been missed, and no other thickness was tried.", "The values leave out spin–orbit coupling."], "caution": "The crystal's structure or ground state is in some doubt; see the notes after the results.", "values": {"surface_energy_J_per_m2": 0.25, "work_function_eV": 4.66, "tensile_surface_stress_averaged_over_directions_N_per_m": 0.4, "outer_atoms_move_out_from_slab_middle_A": {"Te": 0.04}}, "structure": {"cell": {"a": 3.903, "b": 14.422, "c": 13.619}, "sites": [["Ti", "4c", 0, 0.1863, 0.25], ["Te", "4c", 0, 0.8339, 0.25], ["Te", "8f", 0, 0.2901, 0.0683], ["Te", "8f", 0, 0.4247, 0.6504]], "relaxed_in": "r²SCAN+rVV10", "starting_structure": "a calculated one, made by putting other elements into a structure from the Materials Project or the Crystallography Open Database and relaxing it with the learned potential PET-OMat", "slab": {"atoms": 36, "thickness_A": 10.5, "surface_cell": {"a": 3.9, "b": 28.24, "gamma": 86.0}}}, "ground_state": {"method": "r²SCAN+rVV10", "program": "dft", "energy_above_hull_meV_per_atom": 5, "magnetic_order": "none"}, "notes_on_the_results": {"notes": ["The remaining notes are on the crystal's structure and ground state.", "The ground state's bands, in r²SCAN+rVV10, touch or overlap only slightly, and that functional can close a real gap."]}, "run_times": {"this_property": ["The learned potential PET-OMat, first guess at the structure, which DFT may not use (12 atoms): 9 s on 4 vCPUs (Intel Xeon).", "The learned potential PET-OMat, screening and relaxations of candidate slabs, 3 runs (at most 112 atoms): from 51 s (1 face) to 3.8 min (13 faces) on 16 vCPUs, summing to 6.0 min.", "r²SCAN+rVV10 relaxation in a fixed cell (24 atoms, 30 k-points, cell with vacuum, 4 steps): 62 s on 4 vCPUs (Intel Xeon 6975P-C).", "r²SCAN+rVV10 relaxation in a fixed cell, 2 runs (20 k-points, cell with vacuum): 2.5 min (36 atoms, 10 steps) and 6.8 min (48 atoms, 11 steps) on 16 vCPUs (Intel Xeon).", "r²SCAN+rVV10 single point, 3 runs (cell with vacuum): from 17 s (24 atoms, 56 k-points) to 1.9 min (48 atoms, 28 k-points) on 16 vCPUs, summing to 3.7 min.", "r²SCAN+rVV10 single point, 3 runs: from 2.0 min (12 atoms, 504 k-points) to 4.7 min (12 atoms, 532 k-points) on 4 vCPUs, summing to 10 min.", "Together these used 5.8 vCPU-hours.", "These runs were for 3 cuts of its faces together."]}}